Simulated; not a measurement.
{"formula": "Ag2CdZnF8", "space_group": "P-1", "property": "magnetic ground state among collinear orders", "method": {"name": "r²SCAN", "program": "dft", "known_error": "On insulators without a U in our tests, it told rightly whether a magnet has a net moment or is an antiferromagnet in 124 of 135, missed measured ordered moments by 0.4 μB on average, and gave an order to 9 of 22 that really have none. Its competing phases and elements may have used any of our builds. Put on one zero, their energies agreed within 0.13 meV per atom in nine of ten, but about one magnetic run in fifty ended in another state."}, "notes": ["The moments are spins alone, and a site's is that within a sphere whose radius is about 0.4 of its atom's shortest bond.", "A label such as F1 counts that element's sites, in the structure's order."], "caution": "Some of these results are doubtful; see the notes after them.", "structure": {"cell": {"a": 4.943, "b": 4.964, "c": 6.919, "alpha": 85.93, "beta": 86.79, "gamma": 87.9}, "sites": [["Ag", "2i", 0.4907, 0.4905, 0.2611], ["Cd", "1a", 0, 0, 0], ["Zn", "1b", 0, 0, 0.5], ["F", "2i", 0.1779, 0.7974, 0.7345], ["F", "2i", 0.1809, 0.8003, 0.272], ["F", "2i", 0.2896, 0.2638, 0.4854], ["F", "2i", 0.3188, 0.2915, 0.9741]], "relaxed_in": "r²SCAN", "starting_structure": "a calculated one from the Alexandria database"}, "values": {"magnetic_order": "antiferromagnetic", "kind_of_order_is_decided_in_this_method": true, "net_moment_μB_per_formula_unit": 0.0, "site_moments_μB": {"Ag": [0.57, -0.57], "F1": [0.08, -0.08], "F2": [0.08, -0.08], "F3": [0.1, -0.1], "F4": [0.1, -0.1]}, "list_of_orders": [{"order": "the ground state's order (spins opposed in none of the Ag–Ag pairs at 3.32 Å, none at 3.60 Å, half at 4.96 Å, none at 5.69 Å and all at 5.72 Å)", "energy_meV_per_magnetic_atom": -12.1}, {"order": "spins opposed in all of the Ag–Ag pairs at 3.32 Å, none at 3.60 Å, half at 4.96 Å, none at 5.69 Å and all at 5.72 Å", "energy_meV_per_magnetic_atom": -11.2}, {"order": "spins opposed in none of the Ag–Ag pairs at 3.32 Å, none at 3.60 Å, half at 4.96 Å, all at 5.69 Å and none at 5.72 Å", "energy_meV_per_magnetic_atom": -11.0}, {"order": "spins opposed in all of the Ag–Ag pairs at 3.32 Å, none at 3.60 Å, half at 4.96 Å, all at 5.69 Å and none at 5.72 Å", "energy_meV_per_magnetic_atom": -10.5}, {"order": "parallel spins", "energy_meV_per_magnetic_atom": 0}]}, "ground_state": {"method": "r²SCAN", "program": "dft", "energy_above_hull_meV_per_atom": 45}, "notes_on_the_results": {"notes": ["By their coarse meshes of k-points, the list's energies can be several meV off.", "Spins are parallel out to 3.60 Å, and opposed in all of the Ag–Ag pairs at 4.94 Å and in none at 4.96 Å. The spins form alternating (100) layers, 4.9 Å apart.", "This is the lowest state found from 18 collinear starts. The list's distances and energies, per Ag, are from rougher runs with fewer k-points, on the structure relaxed from parallel spins. With the two compared states relaxed and with the full k-points, this state lies 12.2 meV per Ag below parallel spins. The list leaves out further states, from −10.0 up.", "Without a U, the gap in r²SCAN of a compound with moments on an open d shell can be several times too narrow."]}}